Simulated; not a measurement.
{"formula": "SnO2", "space_group": "P4_2/mnm", "property": "a dopant's or impurity's charge states, levels and formation energy", "of": {"defect": "Ce on Sn's site"}, "series": ["Guests on Sn's site in SnO2 (P4_2/mnm)", "Ce on Sn's site in different crystals"], "results": {"r²SCAN": {"method": {"name": "r²SCAN supercell at one k-point, searched from several starting structures in PBEsol, corrected for its size, and set against HSE06's band edges, with the energies of the states that are stable or nearly so from a larger supercell of 144 atoms", "program": "VASP 6.6.1 for the supercells and the alignment of the band edges, and our DFT code for the host's permittivities, gap in HSE06 and competing phases, with our own scripts for the search, the relaxations and the size correction", "known_error": "Levels of a 4f shell weren't checked against measurement. In r²SCAN, Eu's lay 1.1 and 2.9 eV nearer the valence band, in two crystals, than an empirical model of spectra puts them. Formation energies were checked only for 8 interstitial 3d metals in Si, and were 0.43 eV (16%) from measured ones on average, and mostly too low.", "formation_energies": "They are VASP's, all raised by 0.04 eV, which is our DFT code's difference from it on single points at a charge of 0, each with its own elements. That is because VASP's PAW files here are lighter."}, "values": {"host_band_gap_in_HSE06_eV": 2.85, "stable_charges": [0], "transition_levels": [], "formation_energy_with_fermi_level_at_valence_band_top_eV": {"0": 1.48}, "formation_energy_with_fermi_level_in_mid_gap_eV": 1.48, "growth_for_these_energies": {"favours_the_defect": "most", "chemical_potentials_from_elements_at_0_K_eV": {"Ce": -5.6, "Sn": -0.04}, "in_equilibrium_with": ["solid CeO₂ from the Materials Project"]}}, "bader_charges": {"method": "Bader's partition of r²SCAN's density in our DFT code, on VASP's structures and spins, in units of e. They are usually much smaller than formal charges.", "by_the_cell's_charge": {"0": {"guest": 2.45, "atom_that_it_replaces": 2.63, "nearest_neighbours": [{"element": "O", "count": 6, "mean_charge": -1.28, "in_the_perfect_crystal": -1.31}]}}}, "second_code": {"method": "Our DFT code repeated the stable states in r²SCAN as single points on VASP's structures and spins, with its own PAW files and its own energies of the elements. It then searched each for a lower electronic state, with the spin free and the atoms held. The structures, the band edges, any change in a larger supercell and any hydrogen-like estimate are taken from the first calculation, so those aren't checked. For a localised carrier only the closed shell at its structure was repeated, since its energy is taken from that.", "formation_energy_from_the_elements_in_mid_gap": {"VASP_eV": -4.12, "dft_eV": -4.08, "difference_as_percent": 0.8}, "search_by_charge": {"0": "It found no state more than 0.05 eV lower."}}}, "HSE06": {"method": {"name": "HSE06 supercell at one k-point, with the atoms relaxed from where r²SCAN left them after a search in PBEsol, and corrected for its size, with r²SCAN's changes of energy in a larger supercell of 144 atoms", "program": "Our DFT code, after the semilocal runs in VASP 6.6.1, with our own scripts for the search, the relaxations and the size correction", "known_error": "Levels of a 4f shell weren't checked against measurement. In r²SCAN, Eu's lay 1.1 and 2.9 eV nearer the valence band, in two crystals, than an empirical model of spectra puts them."}, "values": {"host_band_gap_eV": 2.86, "stable_charges": null, "transition_levels": [{"charges": "+1/0", "above_valence_band_eV": null, "below_conduction_band_eV": null}]}}, "DD-RSH-CAM": {"method": {"name": "DD-RSH-CAM supercell at one k-point, with the atoms relaxed from where r²SCAN left them after a search in PBEsol, and corrected for its size, with r²SCAN's changes of energy in a larger supercell of 144 atoms", "program": "Our DFT code, after the semilocal runs in VASP 6.6.1, with our own scripts for the search, the relaxations and the size correction", "known_error": "Levels of a 4f shell weren't checked against measurement. In r²SCAN, Eu's lay 1.1 and 2.9 eV nearer the valence band, in two crystals, than an empirical model of spectra puts them."}, "values": {"host_band_gap_eV": 4.14, "stable_charges": null, "transition_levels": [{"charges": "+2/+1", "above_valence_band_eV": null, "below_conduction_band_eV": null}, {"charges": "+1/0", "above_valence_band_eV": null, "below_conduction_band_eV": null}]}}}, "agreement": "This defect has settled charges or levels only in r²SCAN, so no other functional confirms them.", "formation_energy_from_the_elements_in_mid_gap": {"about": "The guest comes from its element at 0 K, and any atom that it replaces returns to its own, so no compound limits their chemical potentials. The Fermi level is in the middle of HSE06's gap, and each method has its own lowest charge there. The elements have r²SCAN's structures and magnetic orders in each method, but for weak moments and moves worth under 0.05 eV, and any change that r²SCAN found in a larger supercell is added in each. Unless it's noted otherwise, the r²SCAN and rev-vdW-DF2 values are VASP's, shifted by our DFT code's difference from it on single points in r²SCAN. The HSE06 value comes from the same code and supercells as its levels, with no dispersion forces. The rev-vdW-DF2 value comes from single points in VASP on r²SCAN's structures and spins, at each charge within 0.5 eV of the lowest in r²SCAN. HSE06's and rev-vdW-DF2's formation energies haven't been checked against measurements. HSE06's value rests on elemental Ce, and a hybrid is poorly suited to a metal with partly filled d bands.", "r²SCAN": {"program": "VASP, shifted towards our DFT code", "charge": 0, "energy_eV": -4.08}, "HSE06": {"program": "our DFT code", "charge": 0, "energy_eV": -4.79, "by_charge_with_fermi_level_at_valence_band_top_eV": {"0": -4.79}}, "rev-vdW-DF2": {"program": "VASP, shifted towards our DFT code", "charge": 0, "energy_eV": -3.76}, "agreement": {"on_the_sign": "they agree", "spread_eV": 1.03, "spread_as_percent_of_the_mean_size": 24}}, "explaining_quantities": {"about": "These are for the first supercell, and the charges that came out stable, except those whose energy is only an estimate. Each functional relaxes from the last one's structure, and stops once it's predicted to gain under 8 meV more (16 in r²SCAN, after its first step), so distances may be a few hundredths of an Å off its own minimum, or still the last one's. One k-point can split bonds that should be equal, by as much as 6% for a soft centre in a narrow gap, and so a splitting of that size doesn't show a real distortion. A guest's move off its site may be false too. Orbitals are Kohn–Sham ones at the supercell's one k-point, which misses the band edges, and count from that functional's own valence-band top with no correction for the cell's charge, so they aren't transition levels. The nearest atoms needn't all be bonded.", "host_band_edges_on_r²SCAN's_structure_with_the_mean_potentials_aligned": {"r²SCAN": {"valence_band_top_eV": 0.0, "conduction_band_bottom_eV": 1.8}, "HSE06": {"valence_band_top_eV": -0.92, "conduction_band_bottom_eV": 1.93}}, "host_static_permittivity_in_r²SCAN_principal_values": [9.6, 12.0, 12.0], "r²SCAN": {"moments_and_shares": "within VASP's atomic spheres", "nearest_atoms_of_the_replaced_atom_Å": {"O": [2.06, 2.06, 2.07, 2.07, 2.07, 2.07]}, "by_charge": {"+1": {"is_settled": false, "nearest_atoms_Å": {"O": [2.14, 2.16, 2.16, 2.17, 2.21, 2.41]}, "guest_off_its_site_Å": 0.17, "largest_move_of_a_host_atom_Å": 0.22, "percent_of_the_trapped_carrier_on_the_guest": 2}, "0": {"nearest_atoms_Å": {"O": [2.19, 2.19, 2.22, 2.22, 2.22, 2.22]}, "guest_off_its_site_Å": 0.0, "largest_move_of_a_host_atom_Å": 0.16, "the_cell's_moment_μB": 0, "highest_filled_orbital": {"eV": -0.16, "percent_on_the_guest": 0}, "lowest_empty_orbital": {"eV": 2.32, "percent_on_the_guest": 99}}}}, "HSE06": {"moments_and_shares": "Hirshfeld's and Voronoi's, in our DFT code", "nearest_atoms_of_the_replaced_atom_Å": {"O": [2.06, 2.06, 2.06, 2.06, 2.06, 2.06]}, "by_charge": {"+1": {"is_settled": false, "nearest_atoms_Å": {"O": [2.12, 2.16, 2.16, 2.16, 2.21, 2.43]}, "guest_off_its_site_Å": 0.2, "largest_move_of_a_host_atom_Å": 0.22, "the_cell's_moment_μB": 1, "moment_on_the_guest_μB": 0.0, "highest_filled_orbital": {"eV": -0.19, "percent_on_the_guest": 0}, "lowest_empty_orbital": {"eV": 1.19, "percent_on_the_guest": 2}}, "0": {"is_settled": false, "nearest_atoms_Å": {"O": [2.18, 2.18, 2.2, 2.2, 2.2, 2.2]}, "guest_off_its_site_Å": 0.0, "largest_move_of_a_host_atom_Å": 0.15, "the_cell's_moment_μB": 0, "highest_filled_orbital": {"eV": -0.16, "percent_on_the_guest": 0}, "lowest_empty_orbital": {"eV": 4.02, "percent_on_the_guest": 3}}}}, "DD-RSH-CAM": {"moments_and_shares": "Hirshfeld's and Voronoi's, in our DFT code", "nearest_atoms_of_the_replaced_atom_Å": {"O": [2.06, 2.06, 2.06, 2.06, 2.07, 2.07]}, "by_charge": {"+2": {"is_settled": false, "nearest_atoms_Å": {"O": [2.14, 2.15, 2.16, 2.17, 2.18, 2.84]}, "guest_off_its_site_Å": 0.08, "largest_move_of_a_host_atom_Å": 0.93, "the_cell's_moment_μB": 0, "highest_filled_orbital": {"eV": -0.15, "percent_on_the_guest": 0}, "lowest_empty_orbital": {"eV": 5.26, "percent_on_the_guest": 1}}, "+1": {"is_settled": false, "nearest_atoms_Å": {"O": [2.09, 2.17, 2.18, 2.18, 2.23, 2.45]}, "guest_off_its_site_Å": 0.25, "largest_move_of_a_host_atom_Å": 0.24, "the_cell's_moment_μB": 1, "moment_on_the_guest_μB": 0.01, "highest_filled_orbital": {"eV": -0.19, "percent_on_the_guest": 0}, "lowest_empty_orbital": {"eV": 3.47, "percent_on_the_guest": 3}}, "0": {"is_settled": false, "nearest_atoms_Å": {"O": [2.19, 2.19, 2.2, 2.2, 2.2, 2.2]}, "guest_off_its_site_Å": 0.0, "largest_move_of_a_host_atom_Å": 0.15, "the_cell's_moment_μB": 0, "highest_filled_orbital": {"eV": -0.15, "percent_on_the_guest": 0}, "lowest_empty_orbital": {"eV": 5.38, "percent_on_the_guest": 1}}}}}, "structure": {"host": {"relaxed_in": "r²SCAN", "relaxed_by": "our DFT code", "cell": {"a": 4.759, "c": 3.201}, "sites": [["Sn", "2a", 0, 0, 0], ["O", "4f", 0.3059, 0.3059, 0]], "starting_structure": "a measured one from the Crystallography Open Database"}, "defect_in_r²SCAN": {"supercell_vectors_Å": [[9.519, 0.0, 0.0], [0.0, 9.519, 0.0], [0.0, 0.0, 9.603]], "the_16_nearest_atoms_from_the_guest_by_charge_Å": {"+1, not settled": [["O", -0.88, 0.88, 1.74], ["O", 1.65, 1.4, -0.06], ["O", -1.4, -1.65, -0.06], ["O", -0.86, 0.86, -1.81], ["O", 1.05, -1.05, 1.63], ["O", 1.1, -1.1, -1.85], ["Sn", 0.13, -0.13, 3.19], ["Sn", 0.07, -0.07, -3.34], ["O", -1.3, 3.12, -0.05], ["O", -3.12, 1.3, -0.05], ["Sn", -2.31, 2.31, 1.58], ["Sn", -2.3, 2.3, -1.67], ["O", 1.54, -3.37, -0.07], ["O", 3.37, -1.54, -0.07], ["Sn", 2.54, 2.3, 1.57], ["Sn", -2.3, -2.54, 1.57]], "0": [["O", 1.55, 1.54, 0.0], ["O", -1.54, -1.55, 0.0], ["O", -0.97, 0.97, 1.74], ["O", 0.97, -0.97, 1.74], ["O", -0.97, 0.97, -1.75], ["O", 0.97, -0.97, -1.74], ["Sn", 0.0, 0.0, 3.24], ["Sn", 0.0, 0.0, -3.24], ["O", -1.43, 3.27, 0.0], ["O", -3.27, 1.43, 0.0], ["O", 1.44, -3.28, 0.0], ["O", 3.28, -1.44, 0.0], ["Sn", -2.4, 2.4, 1.62], ["Sn", -2.4, 2.4, -1.62], ["Sn", 2.41, -2.41, 1.62], ["Sn", 2.41, -2.41, -1.62]]}}}, "notes": {"on all the methods": ["Charges from +2 to −2 were calculated, in a supercell of 72 atoms whose images lie 9.5 Å apart. There, at one mean-value k-point, away from Γ, VASP relaxed 37 defect structures with PBEsol, and then, with r²SCAN, the best at each charge that the defect held. A relaxation stops, often at its first step in the second functional, once it is predicted to gain under 4 meV more in the first or 8 meV in the second (16 after its first step), and that gain is counted. One that runs out of steps may have up to 50 meV left. The size correction (after Kumagai and Oba) uses a static permittivity of 9.6 to 12.0 by axis. Of the structures in PBEsol, 16 began from random distortions, at charges of +2 and 0, and eleven of these came to no usable end. Where PBEsol left other forms near the best there, the lowest few were relaxed in r²SCAN too. Last, one in PBEsol began from the best structure of a nearby charge. That stage, with its finds carried to nearby charges, lowered the first supercell's own state by 0.35 eV at +2.", "An electron that might trap itself beside it wasn't sought.", "Only the nearest neighbours are listed, so longer bonds may be left out.", "Every value leaves out spin–orbit coupling, which in r²SCAN hardly changes the host's gap.", "The host was relaxed with its symmetry kept. On a coarser k-mesh that both codes took, VASP's gap with the supercell's PAW files differs from our DFT code's in HSE06 by −0.016 eV (−0.5%), and in DD-RSH-CAM by −0.038 eV (−0.9%).", "DD-RSH-CAM's share of exact exchange comes from the electronic permittivity in r²SCAN, and wasn't made self-consistent. Fitted to the screening in the random-phase approximation on r²SCAN's bands, its inverse range is 1.46 Å⁻¹.", "The search can still miss a lower structure. In 91 settled defects of a random sample, twelve further random starting structures at each charge that they held lowered the least energy at some Fermi level by over 0.1 eV in 11, in r²SCAN's first supercell. The median of those falls was 0.4 eV (17% of the gap), and the largest 1.9 eV. Counting unstable charges too, 27 of 424 states fell by over 0.1 eV. This record's values include no such further random structures.", "At a charge of +2, the stage with random starts replaced the search's earlier state, for a gain of under 0.5 eV. That earlier state didn't go on to any larger supercell or hybrid, where it could be the lower. ", "To scale any error here, 0.1 eV is 3.5% of this crystal's gap in HSE06. The tests and other runs of ours that the methods' notes cite mostly used earlier builds of the programs."], "on r²SCAN": ["Aligned by the mean electrostatic potential, HSE06's valence-band top lies 0.92 eV below r²SCAN's, and its conduction-band bottom 0.13 eV above r²SCAN's, whose gap is 1.80 eV with the supercell's settings. Unless it is said below, a deep level stays put while those edges move, so its depth changes by that edge's shift.", "With r²SCAN, VASP also relaxed the states that are stable or nearly so in a larger supercell, of 144 atoms whose images lie 13.5 Å apart, and corrected them likewise. That changed their energies by +0.08 eV at +2, −0.08 eV at +1 with the hole trapped and −0.05 eV at 0. The results include those changes, while the structures and the relaxation that follows a capture are the first cell's. Any other charge takes the change of the nearest one that was repeated without a trapped carrier. Counting from the valence-band top, the first cell alone gave (+1/0) at 0.16 eV. Not all of that is settled.", "At a charge of 0, it has 6 O at 2.19 to 2.22 Å, where Sn had 6 O at 2.06 Å. At a charge of +1 the defect has the localised hole. 66% of its orbital is on one O. The O's 2 bonds to Sn, of 2.03 Å, lengthen by 0.05 Å, and its bond to Ce, of 2.22 Å, lengthens by 0.19 Å.", "At a charge of +2 it or the atoms near it can rearrange, but the best such structure that was found misses being stable by 0.30 eV where it comes nearest: it has 5 O at 2.14 to 2.25 Å, where Sn had 6 O at 2.06 Å (of which 1 O is now 2.64 Å away), and lies 0.3 Å off the site, and one O atom has moved 0.9 Å away from the defect's site, and two O have formed a bond of 1.54 Å.", "The following capture's numbers are only for information, and aren't settled, since the energy of one of its two charges isn't. At a charge of +1 the defect can capture an electron from the conduction-band bottom, which frees 2.66 eV. The atoms then move, by 2.5 amu^½ Å in mass-weighted distance, and give 0.83 eV to phonons, so the emission peaks at 1.83 eV. Of that relaxation, 0.28 eV is the correction for the cell's size, mostly for the ions' polarisation beyond it. The motion and its forces are only those within the cell. By the forces that set off that motion, the phonons' mean energy is 53 meV, and so the Huang–Rhys factor is 16. That makes the band 0.49 eV wide at half its height in the cold, and 0.56 eV at 300 K. The two states' parabolas cross 1.0 eV up, which is the classical barrier to capture without light. Any error in HSE06's gap passes into these energies.", "Where Ce has a partly filled d or f shell, its levels are less sure, since r²SCAN misplaces such a shell. Spin–orbit coupling is left out, though it is strong in the f shell of Ce.", "A hole traps itself beside it by 0.20 eV, and in the perfect crystal by 0.19 eV, so the defect hardly binds it, and the energy and levels at a charge of +1 aren't counted.", "These numbers aren't settled, and are only for information. With the Fermi level at the valence-band top, the formation energy came out at 1.58 eV at a charge of +2 and 1.28 eV at +1. A localised carrier's energy is from an orbital of the distorted cell without it, and moves with its band edge from r²SCAN to HSE06. Counted from the valence-band top, the runs put the level (+1/0) at 0.20 eV.", "O₂ is taken as no richer than at 1000 K and 1 bar, and all else is at 0 K.", "HSE06 often makes so wide a gap too narrow, by a few tenths of an eV or, in the widest, by over 2 eV, so levels may lie further from one edge or both than is given, and one just inside the true gap may be missed. The edges' error also passes into the formation energies of charged states, and of those with a shallow or localised carrier.", "The chemical potentials rest on energies at 0 K in r²SCAN, by our DFT code, of the elements, the host and any competing phases, each relaxed within its symmetry and searched for lower magnetic states in small cells. Those phases were picked from lists of known and predicted crystals by earlier calculations and learned potentials' estimates, so one may have been missed. Unmeasured cells that seem to be only the host with a little of the guest weren't counted.", "The formation energy depends only on the difference between the two chemical potentials, and other pairs may give the same."], "on HSE06": ["Our DFT code then relaxed the perfect cell and three of the defect's structures in HSE06, on the same lattice. The perfect cell's atoms hardly moved. The valence-band top and the gap of 2.86 eV are HSE06's by our DFT code for the crystal's own cell, whose atoms were relaxed likewise, but on a k-mesh and with its symmetry kept. That widened the gap by 0.01 eV.", "The study in r²SCAN has these doubts. A hole traps itself beside it by 0.20 eV, and in the perfect crystal by 0.19 eV, so the defect hardly binds it, and the energy and levels at a charge of +1 aren't counted. The hybrid started only from its structures, so a level beside a charge of +1 isn't settled here either.", "At each structure's end our DFT code searched for a lower electronic state, with the net spin free. The atoms were held in that search, so it can miss a state that is lower only once they have moved. For the states that count it found none more than 0.03 eV lower.", "With r²SCAN, VASP also relaxed the states that are stable or nearly so in a larger supercell, of 144 atoms whose images lie 13.5 Å apart, and corrected them likewise. That changed their energies by +0.08 eV at +2, −0.08 eV at +1 and −0.05 eV at 0. HSE06 wasn't run in that cell, and its energies at those charges are given the same changes. Any other charge takes the change of the nearest one that was repeated without a trapped carrier. Where its own hole is spread and not trapped, that state takes the change of the one without it.", "As the Fermi level rises through the gap, the defect's charge seems to go from +1 to 0. (+1/0) isn't settled, and came out 0.01 eV above the valence-band top and 2.85 eV below the conduction-band bottom. No negative state was found to be stable in the gap.", "Counting from the valence-band top, the study from r²SCAN's energies, in HSE06's gap of 2.85 eV on r²SCAN's structure, has (+1/0) at 0.20 eV. That study's energy at a charge of +1 isn't plain r²SCAN's, whose self-interaction tends to spread a carrier. The trapped hole's energy is taken from its orbital, as calculated in the same structure without that carrier. Not all of that study's levels are settled.", "At a charge of 0, it has 6 O at 2.20 Å, where Sn had 6 O at 2.06 Å. At a charge of +1, with one unpaired electron and 80% of the atoms' spin on one O, it has 6 O at 2.12 to 2.43 Å, where Sn had 6 O at 2.06 Å.", "At a charge of +2 it can rearrange, but the best such structure that was found misses being stable by 0.15 eV where it comes nearest: it has 5 O at 2.14 to 2.19 Å, where Sn had 6 O at 2.06 Å (of which 1 O is now 2.74 Å away), and one O atom has moved 0.9 Å away from the defect's site, and two O have formed a bond of 1.49 Å.", "The defect's own relaxation in HSE06 gained 0.09 eV at +2, 0.05 eV at +1 and 0.01 eV at 0.", "Where Ce has a partly filled d or f shell, its levels are less sure, since its starting structures and spins come from semilocal functionals, and a hybrid too can misplace such a shell. Spin–orbit coupling is left out, though it is strong in the f shell of Ce.", "HSE06 often makes so wide a gap too narrow, by a few tenths of an eV or, in the widest, by over 2 eV, so levels may lie further from one edge or both than is given, and one just inside the true gap may be missed.", "The search can miss holes that are trapped on separate anions, and the hybrid was given a further start for them only where its notes say so, on one choice of atoms. So a state with several holes may lie lower than any here, by some tenths of an eV or more, which would move or add levels on the valence band's side."], "on DD-RSH-CAM": ["Our DFT code then relaxed the perfect cell and three of the defect's structures in DD-RSH-CAM, on the same lattice. The perfect cell's atoms moved by up to 0.01 Å, which gained 0.02 eV, and the defect's structures were given the same moves beforehand. The valence-band top and the gap of 4.14 eV are DD-RSH-CAM's by our DFT code for the crystal's own cell, whose atoms were relaxed likewise, but on a k-mesh and with its symmetry kept. That widened the gap by 0.02 eV. DD-RSH-CAM's share of exact exchange falls from 100% at short range to 24% at long range, which is the inverse of the crystal's electronic permittivity, and is half way between at 0.3 Å.", "The study in r²SCAN has these doubts. A hole traps itself beside it by 0.20 eV, and in the perfect crystal by 0.19 eV, so the defect hardly binds it, and the energy and levels at a charge of +1 aren't counted. The hybrid started only from its structures, so a level beside a charge of +1 isn't settled here either.", "At each structure's end our DFT code searched for a lower electronic state, with the net spin free. The atoms were held in that search, so it can miss a state that is lower only once they have moved. For the states that count it found none more than 0.03 eV lower.", "With r²SCAN, VASP also relaxed the states that are stable or nearly so in a larger supercell, of 144 atoms whose images lie 13.5 Å apart, and corrected them likewise. That changed their energies by +0.08 eV at +2, −0.08 eV at +1 and −0.05 eV at 0. DD-RSH-CAM wasn't run in that cell, and its energies at those charges are given the same changes. Any other charge takes the change of the nearest one that was repeated without a trapped carrier. Where its own hole is spread and not trapped, that state takes the change of the one without it.", "As the Fermi level rises through the gap, the defect's charge seems to go from +2 to +1, then 0. (+2/+1) isn't settled, and came out 0.48 eV above the valence-band top and 3.67 eV below the conduction-band bottom. (+1/0) isn't settled, and came out 1.22 eV above the valence-band top and 2.92 eV below the conduction-band bottom. No negative state was found to be stable in the gap.", "Counting from the valence-band top, the study from r²SCAN's energies, in HSE06's gap of 2.9 eV, has (+1/0) at 0.20 eV. That puts (+1/0) 2.66 eV below HSE06's conduction-band bottom. That study's energy at a charge of +1 isn't plain r²SCAN's, whose self-interaction tends to spread a carrier. The trapped hole's energy is taken from its orbital, as calculated in the same structure without that carrier. Not all of that study's levels are settled.", "At a charge of 0, it has 6 O at 2.20 Å, where Sn had 6 O at 2.06 Å. At a charge of +1, with one unpaired electron and 88% of the atoms' spin on one O, it has 6 O at 2.09 to 2.45 Å, where Sn had 6 O at 2.06 Å, and lies 0.3 Å off the site. At a charge of +2, it has 5 O at 2.14 to 2.18 Å, where Sn had 6 O at 2.06 Å (of which 1 O is now 2.84 Å away), and one O atom has moved 0.9 Å away from the defect's site, and two O have formed a bond of 1.47 Å.", "The defect's own relaxation in DD-RSH-CAM gained 0.21 eV at +2, 0.13 eV at +1 and 0.01 eV at 0.", "The following capture's numbers are only for information, and aren't settled, since its level isn't. At a charge of +1 the defect can capture an electron from the conduction-band bottom, which frees 2.92 eV. The atoms then move, by 3.8 amu^½ Å in mass-weighted distance, and give 1.35 eV to phonons, so the emission peaks at 1.57 eV. Of that relaxation, 0.29 eV is the correction for the cell's size, mostly for the ions' polarisation beyond it. The motion and its forces are only those within the cell. By the forces that set off that motion, the phonons' mean energy is 48 meV, and so the Huang–Rhys factor is 28. That makes the band 0.60 eV wide at half its height in the cold, and 0.70 eV at 300 K. The two states' parabolas cross 0.46 eV up, which is the classical barrier to capture without light. Any error in DD-RSH-CAM's gap passes into these energies.", "Where Ce has a partly filled d or f shell, its levels are less sure, since its starting structures and spins come from semilocal functionals, and a hybrid too can misplace such a shell. Spin–orbit coupling is left out, though it is strong in the f shell of Ce.", "In our tests on oxides of Zn, Cd or main-group metals, DD-RSH-CAM's gap was usually wider than the measured one, in nine of them by 0.7 eV on average. So this gap may be too wide, and levels may lie nearer one edge or both than is given.", "The search can miss holes that are trapped on separate anions, and the hybrid was given a further start for them only where its notes say so, on one choice of atoms. So a state with several holes may lie lower than any here, by some tenths of an eV or more, which would move or add levels on the valence band's side.", "At a charge of +2, some of the holes are in a bond between the host's own O atoms. In DD-RSH-CAM the lowest such bond that we found in the perfect crystal, calculated likewise, has its own level (+2/0) 0.72 eV above the valence-band top.", "This Ce has no valence electron left to give once the defect's charge is 0, so at +2 the further holes are on the host's atoms."]}, "run_times": ["HSE06 single point, with a search for lower states, in our DFT code (72 atoms): 282 s on 8 vCPUs (AMD EPYC).", "HSE06 relaxation, with a search for lower states, in our DFT code (72 atoms): 135 s on 8 vCPUs (AMD EPYC).", "HSE06 band edges of the host in our DFT code (6 atoms): 7 s on 16 vCPUs (AMD EPYC).", "HSE06 relaxation of the host's own cell in our DFT code (6 atoms): 16 s on 8 vCPUs (AMD EPYC).", "HSE06 band edges of the host in our DFT code (6 atoms): 15 s on 8 vCPUs (AMD EPYC).", "HSE06 relaxation, with a search for lower states, in our DFT code, 3 runs (72 atoms): 17 to 25 s each on one H200.", "DD-RSH-CAM single point, with a search for lower states, in our DFT code (72 atoms): 334 s on 8 vCPUs (AMD EPYC).", "DD-RSH-CAM relaxation, with a search for lower states, in our DFT code (72 atoms): 217 s on 8 vCPUs (AMD EPYC).", "DD-RSH-CAM band edges of the host in our DFT code (6 atoms): 11 s on 16 vCPUs (AMD EPYC).", "DD-RSH-CAM relaxation of the host's own cell in our DFT code (6 atoms): 16 s on 8 vCPUs (AMD EPYC).", "DD-RSH-CAM band edges of the host in our DFT code (6 atoms): 15 s on 8 vCPUs (AMD EPYC).", "DD-RSH-CAM relaxation, with a search for lower states, in our DFT code, 3 runs (72 atoms): 27 to 42 s each on one H200.", "DD-RSH-CAM single point, with a search for lower states, in our DFT code (72 atoms): 14 s on one H200.", "HSE06 single point of a reference in our DFT code, 2 runs (1 to 2 atoms): 22 to 25 s each on 8 vCPUs (AMD EPYC).", "r²SCAN single point, with a search for lower states, in our DFT code, 3 runs (72 atoms): 32 to 47 s each on 8 vCPUs (AMD EPYC).", "r²SCAN single point of a reference in our DFT code, 2 runs (1 to 2 atoms): 3 s each on 8 vCPUs (AMD EPYC)."]}